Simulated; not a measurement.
{"formula": "RbInS2", "space_group": "C2/c", "property": "the gap and the moments in a hybrid functional", "method": {"name": "a hybrid functional, starting from the crystal as relaxed in r²SCAN+rVV10", "program": "dft", "settings": {"hybrid": "r2SCAN0"}, "run_in": "r²SCAN0", "as_run": ["The DFT code calculated the crystal as relaxed in r²SCAN+rVV10, with no atom moved, in r²SCAN0, which has 25% exact exchange at every range, with the rest of exchange and correlation from r²SCAN."], "in_general": "Bands and any moments are made self-consistent in the hybrid from the ground state's magnetic order, with atoms held and without spin–orbit coupling. The less a crystal screens, the more exact exchange it needs. In our tests against 125 nonmagnetic solids' measured gaps, HSE06 was mostly nearer where PBE0 gave under 5 eV, which averaged 0.5 too wide. PBE0 was nearer above. Beyond 6.5 eV both fell short. The DFT code gives the levels and the moments, and our own scripts find the band edges among them."}, "notes": ["The DFT code calculated the crystal as relaxed in r²SCAN+rVV10, with no atom moved, in r²SCAN0, which has 25% exact exchange at every range, with the rest of exchange and correlation from r²SCAN."], "values": {"band_gap_by_r²SCAN0_in_eV": 4.25}, "structure": {"cell": {"a": 11.079, "b": 11.079, "c": 15.595, "beta": 100.26}, "sites": [["Rb", "8f", 0.035, 0.1876, 0.3874], ["Rb", "8f", 0.2156, 0.4384, 0.1133], ["In", "8f", 0.1017, 0.1882, 0.6594], ["In", "8f", 0.1469, 0.4367, 0.8408], ["S", "4e", 0, 0.428, 0.25], ["S", "4e", 0, 0.9471, 0.25], ["S", "8f", 0.0467, 0.3129, 0.9391], ["S", "8f", 0.2031, 0.0627, 0.5623], ["S", "8f", 0.2404, 0.1878, 0.2495]], "relaxed_in": "r²SCAN+rVV10", "starting_structure": "a measured one from the Crystallography Open Database"}, "notes_on_the_results": {"notes": ["Band gap (r²SCAN0): 4.25 eV, direct, at Γ. r²SCAN+rVV10's own gap is 2.69 eV, and direct."]}, "run_times": {"this_calculation": ["r²SCAN0 single point with band energies (32 atoms, 9 k-points, bands at 6 k-points): 66 s on 32 vCPUs (Intel Xeon)."]}}